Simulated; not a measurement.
{"formula": "SrSe", "space_group": "Fm-3m", "property": "point defect", "of": {"defect": "interstitial Sr"}, "method": {"name": "HSE06 supercell at one k-point, with the atoms held where r²SCAN+rVV10 left them after a search in PBEsol, and corrected for its size", "program": "VASP 6.6.1, with our DFT code for the band gap and the permittivities, and pydefect 0.10.1 for the correction"}, "notes": ["Charges from +2 to 0 were calculated, in a supercell of 54 atoms whose images lie 13.2 Å apart. There, at one mean-value k-point, away from Γ, VASP relaxed four defect structures with PBEsol, and then, with r²SCAN+rVV10, the best at each charge that the defect held. A relaxation stops, often at its first step in the second functional, once it is predicted to gain under 4 meV more in the first or 8 meV in the second, and that gain is counted. One that runs out of steps may have up to 50 meV left. The size correction (after Kumagai and Oba) uses a static permittivity of 10.2.", "Only the nearest neighbours are listed, so longer bonds may be left out.", "The remaining notes are on the crystal's structure and ground state.", "The gap in r²SCAN+rVV10 is typically 20 to 30% too narrow, by our tests."], "caution": "Some of these results are doubtful; see the notes after them.", "structure": {"cell": {"a": 6.243}, "sites": [["Sr", "4a", 0, 0, 0], ["Se", "4b", 0.5, 0.5, 0.5]], "relaxed_in": "r²SCAN+rVV10", "starting_structure": "a measured one from the Crystallography Open Database"}, "values": {"host_band_gap_eV": 3.06, "stable_charges": [2, 1, 0], "further_charges_may_be_stable": true, "transition_levels": [{"charges": "+2/+1", "above_valence_band_eV": null, "below_conduction_band_eV": null}, {"charges": "+1/0", "above_valence_band_eV": null, "below_conduction_band_eV": null}]}, "ground_state": {"method": "r²SCAN+rVV10", "program": "our DFT code", "energy_above_hull_meV_per_atom": 0, "magnetic_order": "none"}, "notes_on_the_results": {"notes": ["VASP then ran HSE06 on three of the defect's structures and on the perfect cell, with the atoms held. Those are the states that were stable in r²SCAN or might become so, and the hybrid hasn't tested any other charge. The valence-band top is the perfect cell's highest level, moved by r²SCAN's step from its k-point to the true top, and the gap of 3.1 eV is HSE06's by our DFT code.", "A carrier is widely spread in the hybrid. In so small a cell its exchange with itself and the size correction then make its level too deep, so that isn't settled.", "As the Fermi level rises through the gap, the defect's charge goes from +2 to +1, then 0. (+2/+1) isn't settled, and came out 2.77 eV above the valence-band top and 0.29 eV below the conduction-band bottom. (+1/0) isn't settled, and came out 3.06 eV above the valence-band top and 0.01 eV below the conduction-band bottom. No negative state was found to be stable in the gap.", "Counting from the valence-band top, the study from r²SCAN+rVV10's energies, in the same gap, has (+2/+1) at 2.82 eV; (+1/0) not settled.", "At a charge of +2, it has 4 Se at 2.79 Å and 4 Sr at 3.16 Å. At a charge of +1, with one unpaired electron and 33% of the atoms' spin on five Sr, it has 4 Se at 2.79 Å and 4 Sr at 3.14 Å. At a charge of 0, it has 4 Se at 2.80 Å and 4 Sr at 3.13 Å.", "At a charge of +1 and 0 a carrier has a wide orbital, which in so small a cell gains up to 0.08 eV too much by exchange with itself, so it may be bound that much less.", "No run was made at a negative charge, since the search stops where PBEsol shows no level of the defect's own for more electrons, so such a state isn't ruled out.", "HSE06 often makes so wide a gap too narrow, by a few tenths of an eV or, in the widest, by over 2 eV, so levels may lie further from one edge or both than is given, and one just inside the true gap may be missed."], "on_the_method": {"known_error": "This sort of defect wasn't checked systematically, but donors' levels deeper than 0.1 eV were 0.3 eV from measured ones on average, and anion vacancies' 0.5 eV."}}, "run_times": {"this_property": ["Our DFT code, r²SCAN single point, 2 runs (2 atoms): 4 s (5×5×5 k-mesh) and 5 s (9×9×9 k-mesh) on 4 vCPUs (AMD EPYC).", "Our DFT code, r²SCAN single point with band energies, 2 runs (2 atoms, 5×5×5 k-mesh): 3 s (bands at 6 k-points) and 5 s (bands at 46 k-points) on 4 vCPUs (AMD EPYC).", "Our DFT code, HSE06 single point with band energies (2 atoms, 5×5×5 k-mesh, bands at 1 k-point): 9 s on 16 vCPUs (Intel Xeon).", "Our DFT code, r²SCAN single point with band energies (2 atoms, 7×7×7 k-mesh, bands at 4 k-points): 6 s on 4 vCPUs (Intel Xeon).", "Our DFT code, r²SCAN DFPT Γ-point phonons, permittivity and Born charges with their ground state (2 atoms, 5×5×5 k-mesh, further k-points of its own for the field's response): 25 s on 4 vCPUs (Intel Xeon).", "pydefect, finite-size charge corrections, 7 runs: 2 s each on 4 vCPUs (AMD EPYC), summing to 14 s.", "Its runs, timed or not, include those on the perfect crystal, and the semilocal search for the defect's structures."]}}